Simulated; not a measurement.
{"material": "amorphous SiO₂/largely crystalline HfO₂ with an oxide layer of Y", "family": "dipole layers between amorphous silica and largely crystalline hafnia", "design": {"dopant": "Y", "codopant": null, "share": 50}, "added_cations_1e14_per_cm2": {"Y": 7.26}, "method": "Learned potentials made this structure. NEP89 quenched the two films, and PET-MAD relaxed them, and then, with every mass set to 25 u, melted the middle of the stack at 5000 K, held it at 3200 K for 4.5 ps, cooled it to 1400 K in 9 ps and then to 100 K, and relaxed it. r²SCAN at 500 eV (PAW, Γ point, dipole correction) then relaxed it for up to 12 steps, towards 0.12 eV/Å. Atoms tagged 0 stayed where the potentials put them, and those tagged 2 moved as one body. The undoped stacks' and crystalline oxides' values were calculated beforehand in the DFT code, with the same PAW files. A threshold shift is the vacuum step of a blank, which is the same stack with a layer of HfO₂, less this stack's.", "check_against_measurements": "This method missed its check: for six elements, differences between mean shifts were 0.32 V off, where 0.25 was allowed and predicting no change gives 0.44. That supports a large change's direction, and not its size. The other quantities are unchecked. Measured with Y alone, in other stacks: −0.14 V for 0.1 nm of its oxide, and −0.22 V for 0.7 nm (Zheng et al., IEEE Transactions on Electron Devices, 2022).", "limits": "There is no silicon channel, gate metal or fixed charge, and the layer was put at the interface by hand. The potentials have no explicit long-range electrostatics. PET-MAD's energies favour large dipoles more than r²SCAN's do, so it probably exaggerates differences between layers. The slab's free faces can set its gap. The melt's height is fixed by an assumed volume for each oxide, which the added thickness mostly repeats.", "note": "This is one small glass. Its step scatters from glass to glass by 0.6 to 1.2 V, depending on the layer, so only the mean of many is a prediction. A state's shares are as the DFT code divides it among the atoms, and another division would give other shares.", "zero_of_the_shifts": "The blank only adds HfO₂ to HfO₂, which should shift nothing, yet its vacuum step lies 0.26 ± 0.05 V from that of the stack with no layer, for an unknown cause. So the zero of these shifts is unsure by about that much, and those from the blank were mostly more negative than the measured ones.", "threshold_shift_of_all_cells_V": {"mean": -0.468, "standard_error": 0.07, "cells": 128, "mean_from_the_stack_with_no_layer": -0.203}, "r2SCAN": {"vacuum_step_hafnia_less_silica_eV": -0.191, "slab_gap_eV": 3.751, "highest_filled_state_shares": {"O": 0.95, "Si": 0.0, "Hf": 0.05, "Y": 0.0}, "lowest_empty_state_shares": {"O": 0.59, "Si": 0.03, "Hf": 0.11, "Y": 0.27}, "threshold_shift_V": -1.099, "largest_force_left_eV_per_angstrom": 0.116, "dopants": {"Y": {"effective_coordination_number": 5.14, "oxygen_bond_angstrom": 2.268, "share_of_its_oxygens_on_Si": 0.37, "share_of_its_oxygens_on_Hf": 0.63}}, "Si_O_Si_bridges": 44, "oxygens_on_one_Si": 8, "O_O_bonds": 0}, "structure_from_the_learned_potentials": {"cell_angstrom": [10.5, 10.5, 29.0], "elements": "O O O Si O Si Si Si Si O O O Si O O Si O O Si O Si O O Si O Si O Si O Si O O O O O Si O O Si O Si O O O O O O Si O O O O O O O Si O Si Si Si Si O Si O O O O O Si O O O O Hf O Hf Hf O O O O O O O O O Hf Hf O O O Hf O Hf O O O O Hf O Hf O O O Hf O Hf Hf O O O O Hf Hf Hf O Hf Hf O Hf O O O Hf Hf Hf O O O Hf O Hf O O O O O O O O Hf O O O O O Y O Y O O Y O O Y Y O Y Y O O O Y O", "tags": "10100111100101111100001100001000111111010101001000010001111010110101010022122122122221112121112222212211211121221221111211112212122111212111122211111111111111111111", "positions_angstrom": [[3.467, 7.056, 12.299], [8.64, 5.703, 7.428], [2.06, 9.757, 9.032], [5.654, 4.928, 6.618], [6.681, 10.021, 8.727], [5.336, 0.341, 8.513], [0.624, 4.001, 12.849], [2.081, 6.334, 11.644], [1.553, 4.82, 9.113], [6.353, 4.644, 8.065], [8.553, 8.902, 7.31], [1.224, 2.764, 11.914], [1.719, 0.686, 8.409], [9.544, 1.913, 10.639], [0.971, 9.01, 14.907], [9.117, 0.41, 11.152], [4.396, 9.677, 7.837], [10.343, 10.448, 12.176], [2.967, 1.622, 5.84], [2.766, 3.223, 5.529], [8.082, 9.222, 8.807], [2.188, 3.916, 7.898], [7.775, 7.875, 9.732], [0.5, 2.513, 10.461], [8.873, 7.211, 5.281], [7.969, 4.474, 8.275], [9.904, 9.843, 5.269], [2.728, 4.519, 6.482], [9.752, 4.394, 12.149], [0.227, 0.651, 5.81], [0.451, 7.987, 6.65], [4.494, 1.259, 5.346], [7.233, 3.537, 12.119], [9.131, 10.036, 9.751], [8.27, 4.376, 9.833], [3.302, 8.814, 8.656], [1.538, 1.632, 9.66], [5.861, 7.229, 11.473], [8.563, 2.838, 5.887], [2.908, 0.571, 12.151], [8.208, 5.837, 5.857], [4.634, 0.709, 9.948], [2.876, 1.287, 7.434], [5.218, 1.769, 12.247], [8.455, 3.114, 7.501], [5.592, 3.574, 5.753], [0.885, 7.344, 11.639], [9.53, 8.482, 6.096], [0.432, 0.506, 7.425], [6.58, 5.996, 5.81], [1.726, 0.815, 5.148], [8.033, 6.061, 11.741], [4.114, 5.325, 6.744], [0.811, 6.047, 8.436], [7.326, 1.817, 5.472], [7.451, 7.48, 11.279], [4.959, 9.56, 12.092], [4.377, 0.576, 11.562], [4.523, 8.082, 11.493], [1.43, 6.865, 7.184], [6.123, 2.827, 13.069], [1.761, 5.754, 6.033], [8.3, 4.518, 11.436], [0.393, 3.935, 9.753], [8.563, 4.352, 5.201], [2.474, 5.446, 10.32], [5.712, 1.647, 7.585], [3.894, 8.247, 10.042], [5.797, 2.002, 6.014], [8.02, 8.438, 12.446], [2.737, 7.598, 7.815], [9.898, 2.016, 5.506], [8.251, 3.039, 22.039], [9.725, 10.038, 23.424], [6.928, 8.416, 20.21], [9.727, 3.038, 23.424], [1.888, 8.288, 22.32], [6.916, 4.527, 20.09], [0.521, 4.786, 23.791], [3.001, 6.538, 22.036], [6.724, 1.985, 14.34], [5.722, 6.54, 21.842], [8.58, 1.289, 23.852], [3.328, 4.788, 23.85], [8.249, 6.541, 22.04], [1.811, 1.325, 20.145], [5.462, 3.005, 19.736], [4.675, 8.63, 16.292], [0.52, 8.289, 23.794], [9.488, 8.274, 16.951], [5.721, 10.038, 21.843], [5.768, 10.048, 19.609], [9.122, 1.289, 16.744], [0.652, 6.703, 19.683], [0.474, 3.037, 21.836], [5.769, 1.288, 23.799], [3.003, 3.038, 22.035], [8.58, 8.29, 23.852], [4.475, 3.037, 23.426], [4.573, 1.208, 19.094], [7.138, 1.289, 22.328], [3.327, 1.289, 23.849], [4.699, 5.292, 16.307], [1.18, 10.068, 17.789], [7.14, 4.789, 22.326], [8.016, 4.681, 16.277], [7.902, 4.912, 18.391], [10.248, 10.096, 16.172], [0.472, 10.037, 21.837], [7.442, 10.093, 18.297], [0.472, 6.539, 21.837], [8.581, 4.791, 23.851], [8.245, 8.151, 18.735], [7.136, 8.29, 22.329], [1.89, 4.787, 22.32], [1.313, 4.786, 20.144], [3.117, 4.494, 17.393], [0.766, 10.026, 19.738], [1.974, 5.177, 15.661], [4.472, 10.038, 23.427], [1.845, 8.32, 20.207], [1.067, 1.17, 15.663], [4.074, 4.22, 19.1], [1.21, 7.106, 15.957], [1.889, 1.289, 22.32], [9.725, 6.539, 23.423], [9.272, 6.186, 19.112], [5.769, 4.788, 23.796], [3.904, 2.852, 16.57], [4.472, 6.537, 23.426], [5.724, 3.037, 21.842], [8.224, 1.494, 18.55], [8.929, 9.765, 14.655], [9.835, 1.119, 19.634], [3.327, 8.288, 23.848], [7.203, 6.762, 17.694], [0.52, 1.289, 23.791], [4.757, 9.002, 18.241], [1.534, 3.063, 17.844], [6.923, 1.329, 20.195], [0.591, 2.921, 19.688], [3.0, 10.039, 22.036], [8.249, 10.039, 22.039], [5.768, 8.288, 23.801], [7.728, 0.533, 11.897], [5.241, 4.018, 13.786], [5.994, 3.456, 15.944], [4.101, 10.385, 15.854], [3.731, 5.603, 14.39], [3.187, 7.516, 15.466], [9.898, 8.54, 19.736], [1.329, 0.989, 13.467], [9.4, 3.415, 18.524], [10.11, 6.686, 14.765], [7.05, 10.168, 13.729], [8.084, 6.962, 15.683], [6.741, 2.954, 18.035], [2.993, 1.01, 17.347], [10.4, 3.04, 16.293], [1.802, 5.167, 12.835], [0.439, 3.204, 14.198], [1.516, 6.502, 17.861], [10.153, 8.354, 13.161], [6.318, 8.334, 15.177]]}, "structure_after_r2SCAN": {"cell_angstrom": [10.5, 10.5, 29.0], "elements": "O O O Si O Si Si Si Si O O O Si O O Si O O Si O Si O O Si O Si O Si O Si O O O O O Si O O Si O Si O O O O O O Si O O O O O O O Si O Si Si Si Si O Si O O O O O Si O O O O Hf O Hf Hf O O O O O O O O O Hf Hf O O O Hf O Hf O O O O Hf O Hf O O O Hf O Hf Hf O O O O Hf Hf Hf O Hf Hf O Hf O O O Hf Hf Hf O O O Hf O Hf O O O O O O O O Hf O O O O O Y O Y O O Y O O Y Y O Y Y O O O Y O", "tags": "10100111100101111100001100001000111111010101001000010001111010110101010022122122122221112121112222212211211121221221111211112212122111212111122211111111111111111111", "positions_angstrom": [[3.482, 7.048, 12.247], [8.64, 5.703, 7.428], [2.082, 9.761, 9.026], [5.654, 4.928, 6.618], [6.681, 10.021, 8.727], [5.337, 0.33, 8.49], [0.652, 3.991, 12.818], [2.101, 6.326, 11.598], [1.558, 4.819, 9.105], [6.353, 4.644, 8.065], [8.553, 8.902, 7.31], [1.253, 2.764, 11.877], [1.719, 0.686, 8.409], [9.541, 1.924, 10.614], [0.998, 8.98, 14.781], [9.126, 0.414, 11.118], [4.403, 9.674, 7.792], [10.359, 10.438, 12.107], [2.967, 1.622, 5.84], [2.766, 3.223, 5.529], [8.082, 9.222, 8.807], [2.188, 3.916, 7.898], [7.783, 7.863, 9.705], [0.499, 2.518, 10.443], [8.873, 7.211, 5.281], [7.969, 4.474, 8.275], [9.904, 9.843, 5.269], [2.728, 4.519, 6.482], [9.772, 4.38, 12.129], [0.227, 0.651, 5.81], [0.451, 7.987, 6.65], [4.494, 1.259, 5.346], [7.259, 3.512, 12.077], [9.141, 10.044, 9.717], [8.289, 4.368, 9.818], [3.318, 8.819, 8.631], [1.533, 1.636, 9.646], [5.871, 7.192, 11.424], [8.563, 2.838, 5.887], [2.919, 0.533, 12.085], [8.208, 5.837, 5.857], [4.618, 0.691, 9.905], [2.876, 1.287, 7.434], [5.232, 1.751, 12.169], [8.455, 3.114, 7.501], [5.592, 3.574, 5.753], [0.907, 7.333, 11.564], [9.53, 8.482, 6.096], [0.432, 0.506, 7.425], [6.58, 5.996, 5.81], [1.726, 0.815, 5.148], [8.057, 6.047, 11.717], [4.114, 5.325, 6.744], [0.811, 6.047, 8.436], [7.326, 1.817, 5.472], [7.46, 7.457, 11.248], [4.982, 9.537, 12.04], [4.389, 0.548, 11.518], [4.545, 8.062, 11.448], [1.43, 6.865, 7.184], [6.136, 2.796, 13.003], [1.761, 5.754, 6.033], [8.324, 4.504, 11.418], [0.393, 3.943, 9.742], [8.563, 4.352, 5.201], [2.509, 5.436, 10.285], [5.712, 1.647, 7.585], [3.938, 8.234, 9.992], [5.797, 2.002, 6.014], [8.019, 8.424, 12.399], [2.737, 7.598, 7.815], [9.898, 2.016, 5.506], [8.279, 3.006, 21.913], [9.753, 10.005, 23.298], [6.954, 8.388, 20.074], [9.754, 3.005, 23.298], [1.915, 8.255, 22.194], [6.958, 4.486, 19.966], [0.548, 4.753, 23.665], [3.028, 6.505, 21.91], [6.736, 1.952, 14.266], [5.749, 6.507, 21.716], [8.607, 1.256, 23.726], [3.356, 4.755, 23.724], [8.277, 6.508, 21.914], [1.843, 1.282, 20.014], [5.502, 2.972, 19.624], [4.691, 8.615, 16.167], [0.548, 8.256, 23.668], [9.517, 8.226, 16.827], [5.748, 10.005, 21.717], [5.8, 10.018, 19.487], [9.155, 1.227, 16.641], [0.676, 6.664, 19.572], [0.502, 3.004, 21.71], [5.796, 1.255, 23.673], [3.03, 3.005, 21.909], [8.608, 8.257, 23.726], [4.502, 3.004, 23.3], [4.619, 1.187, 18.975], [7.166, 1.256, 22.202], [3.355, 1.256, 23.723], [4.728, 5.241, 16.208], [1.22, 9.997, 17.672], [7.167, 4.756, 22.2], [8.05, 4.636, 16.158], [7.936, 4.876, 18.272], [10.286, 10.05, 16.08], [0.499, 10.004, 21.711], [7.461, 10.056, 18.16], [0.5, 6.506, 21.711], [8.609, 4.758, 23.725], [8.269, 8.112, 18.609], [7.164, 8.257, 22.203], [1.918, 4.754, 22.194], [1.354, 4.747, 20.011], [3.146, 4.435, 17.29], [0.798, 9.977, 19.623], [2.008, 5.146, 15.562], [4.499, 10.005, 23.301], [1.875, 8.278, 20.08], [1.103, 1.127, 15.588], [4.126, 4.189, 18.978], [1.227, 7.066, 15.849], [1.916, 1.256, 22.194], [9.753, 6.506, 23.297], [9.3, 6.148, 18.987], [5.797, 4.755, 23.67], [3.929, 2.799, 16.464], [4.5, 6.504, 23.3], [5.752, 3.004, 21.716], [8.256, 1.453, 18.438], [8.964, 9.74, 14.563], [9.87, 1.073, 19.504], [3.355, 8.255, 23.722], [7.229, 6.721, 17.57], [0.548, 1.256, 23.665], [4.754, 9.021, 18.104], [1.576, 3.012, 17.739], [6.959, 1.288, 20.069], [0.625, 2.879, 19.577], [3.027, 10.006, 21.91], [8.276, 10.006, 21.913], [5.796, 8.255, 23.675], [7.73, 0.514, 11.849], [5.249, 3.986, 13.699], [6.012, 3.416, 15.861], [4.128, 10.36, 15.693], [3.764, 5.58, 14.312], [3.206, 7.491, 15.367], [9.925, 8.505, 19.604], [1.356, 0.942, 13.415], [9.439, 3.374, 18.405], [10.133, 6.65, 14.64], [7.07, 10.155, 13.7], [8.102, 6.903, 15.561], [6.78, 2.915, 17.92], [3.04, 0.952, 17.255], [10.424, 2.986, 16.221], [1.824, 5.159, 12.781], [0.475, 3.179, 14.151], [1.517, 6.476, 17.745], [10.163, 8.339, 13.081], [6.336, 8.306, 15.064]]}, "run_times": ["melt and quench of 2 cells with the learned potential PET-MAD, 64 runs (164 atoms): 2,638 to 8,267 s each on 4 vCPUs (AMD EPYC, Intel Xeon).", "r²SCAN relaxation, 128 runs (164 atoms): 107 to 719 s each on 16 vCPUs (AMD EPYC, Intel Xeon).", "HSE06 single point, 4 runs (164 atoms): 399 to 619 s each on 16 vCPUs (AMD EPYC, Intel Xeon)."]}